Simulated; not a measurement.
{"formula": "Cu4HgF12", "space_group": "Immm", "property": "band gap", "method": {"name": "HSE06, without phonons or spin–orbit coupling", "program": "dft", "known_error": "In our tests HSE06 left no gap in two magnets that are measured to have one of about 1 eV or more."}, "notes": ["The calculation keeps the crystal's symmetry, so it could miss a gap that needs orbitals or charges to order, or atoms to pair.", "The remaining notes are on the crystal's structure and ground state.", "Without a U, r²SCAN can turn an insulating oxide or halide with moments into a metal.", "r²SCAN can give a metal moments that are too large, or that the real one lacks, and can choose the wrong order."], "values": {"band_gap_eV": 0.0}, "structure": {"cell": {"a": 7.361, "b": 7.502, "c": 7.92}, "sites": [["Cu", "8k", 0.25, 0.25, 0.25], ["Hg", "2a", 0, 0, 0], ["F", "8l", 0, 0.2955, 0.2734], ["F", "8m", 0.1968, 0, 0.258], ["F", "8n", 0.212, 0.2304, 0]], "relaxed_in": "r²SCAN", "starting_structure": "a calculated one from the Alexandria database"}, "ground_state": {"method": "r²SCAN", "program": "dft", "energy_above_hull_meV_per_atom": 3, "band_gap_eV": 0.0, "band_gap_with_spin_orbit_eV": 0.0, "magnetic_order": "antiferromagnetic"}, "notes_on_the_results": {"notes": ["The bands touch, cross or nearly do, so any gap is under 0.05 eV.", "The band edges aren't followed once the gap has closed, so how far the bands overlap or have crossed is unknown.", "The remaining notes are on the crystal's structure and ground state.", "The crystal's relaxation began in space group I4/mmm with 17 atoms in the primitive cell, and didn't keep that symmetry."]}, "run_times": {"this_property": ["HSE06 single point with band energies, 2 runs (17 atoms, 4×4×4 k-mesh, bands at 5 k-points, spin-polarised): 2.6 to 2.7 min each on 16 vCPUs (Intel Xeon).", "PBEsol+U single point, 2 runs (17 atoms, 16 k-points, spin-polarised): 12 to 13 s each on 4 vCPUs (Intel Xeon).", "PBEsol+U search for the lowest filling of the orbitals (17 atoms, 16 k-points, spin-polarised, light settings): 81 s on 4 vCPUs (Intel Xeon).", "Together these used 92 vCPU-minutes."]}}